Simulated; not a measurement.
{"formula": "NbPd12Al3", "space_group": "P4/mmm", "property": "relaxed structure and formation energy", "method": {"name": "r²SCAN", "program": "dft", "known_error": "On alloys and other crystals with few anions or none in our tests, it missed measured formation enthalpies by 0.05 eV per atom and volumes by 1.5% on average. Its competing phases and elements may have used any of our builds. Put on one zero, their energies agreed within 0.13 meV per atom in nine of ten, but about one magnetic run in fifty ended in another state."}, "notes": ["A learned potential took the relaxation's first steps, and DFT finished it. No distortion of lower symmetry was looked for, except any that an order of spins or orbitals brings, so the crystal may be unstable against one.", "The hull is built from a list of measured and predicted phases of these elements, in the same method. Most of those were relaxed by a learned potential and then loosely by DFT, which in a few left the potential's cell as it was.", "In our tests the cohesive energies of 22 transition metals missed by 0.4 eV per atom on average, and a compound carries its elements' errors in proportion.", "The states at the Fermi level are averaged over about 0.1 eV.", "A label such as Pd1 counts that element's sites, in the structure's order.", "The formation energy is relative to bcc Nb, fcc Pd (ferromagnetic in r²SCAN, unlike the real metal; the moments lower that metal by about 10 meV per Pd atom) and fcc Al.", "Our list of phases has no other structure of this formula, so none was compared."], "values": {"formation_energy_eV_per_atom": -0.59, "energy_above_hull_meV_per_atom": 21, "cohesive_energy_eV_per_atom": 4.74, "band_gap_eV": 0.0, "states_at_fermi_level_per_eV_per_atom": 0.46, "unenhanced_sommerfeld_coefficient_mJ_per_K2_per_mol_of_atoms": 1.08, "density_g_per_cm3": 10.23, "volume_Å3_per_atom": 14.71, "magnetic_order": "none", "dimensions_of_bonding": 3, "is_polar": false, "nearest_neighbours_Å": {"Pd–Al": 2.67, "Pd–Pd": 2.74, "Nb–Pd": 2.75}, "neighbours": {"Nb": "12 Pd (8 at 2.75 and 4 at 2.76 Å) [cuboctahedron]", "Pd1": "8 Pd at 2.75 Å and 4 Nb at 2.76 Å [cuboctahedron]", "Pd2 and Pd3": "8 Pd at 2.74 to 2.75 Å and 4 Al at 2.76 Å [cuboctahedron]", "Pd4": "8 Pd (4 at 2.75 and 4 at 2.76 Å), 2 Nb at 2.75 Å and 2 Al at 2.84 Å [cuboctahedron]", "Pd5": "4 Al (2 at 2.67 and 2 at 2.74 Å) and 8 Pd (2 at 2.74, 2 at 2.75 and 4 at 2.76 Å) [cuboctahedron]", "Al1 and Al2": "12 Pd at 2.67 to 2.84 Å [cuboctahedron]"}, "shortest_distances_of_other_pairs_Å": {"Al–Al": 3.75, "Nb–Nb": 3.9}, "lowest_mixture_of_other_formulas": [{"formula": "Pd2Al", "space_group": "Pnma", "share_of_atoms": 0.562, "formation_energy_eV_per_atom": -0.828, "structure_is_from": "the Materials Project"}, {"formula": "NbPd5", "space_group": "Cmmm", "share_of_atoms": 0.25, "formation_energy_eV_per_atom": -0.357, "structure_is_from": "Alexandria"}, {"formula": "NbPd8", "space_group": "I4/mmm", "share_of_atoms": 0.188, "formation_energy_eV_per_atom": -0.299, "structure_is_from": "OQMD"}], "energy_above_that_mixture_meV_per_atom": 21}, "structure": {"cell": {"a": 3.898, "c": 15.495}, "sites": [["Nb", "1a", 0, 0, 0], ["Pd", "1c", 0.5, 0.5, 0], ["Pd", "1d", 0.5, 0.5, 0.5], ["Pd", "2h", 0.5, 0.5, 0.2503], ["Pd", "4i", 0, 0.5, 0.1253], ["Pd", "4i", 0, 0.5, 0.3757], ["Al", "1b", 0, 0, 0.5], ["Al", "2g", 0, 0, 0.2583]], "relaxed_in": "r²SCAN", "before_relaxation": {"source": "a guess, made by putting other elements into a known structure and scaling its cell", "space_group": "P4/mmm", "cell": {"a": 3.921, "c": 15.655}, "sites": [["Nb", "1a", 0, 0, 0], ["Pd", "1c", 0.5, 0.5, 0], ["Pd", "1d", 0.5, 0.5, 0.5], ["Pd", "2h", 0.5, 0.5, 0.2501], ["Pd", "4i", 0, 0.5, 0.1247], ["Pd", "4i", 0, 0.5, 0.3756], ["Al", "1b", 0, 0, 0.5], ["Al", "2g", 0, 0, 0.2572]]}}, "notes_on_the_results": {"notes": ["No lower state came from starting with parallel spins."]}, "run_times": {"relaxation_and_ground_state": ["The learned potential PET-MAD, first guess at the structure, which DFT may not use (16 atoms): 12 s on 4 vCPUs (AMD EPYC).", "r²SCAN single point, 2 runs (16 atoms): 28 s (36 k-points, spin-polarised) and 28 s (243 k-points, light settings) on 4 vCPUs (Intel Xeon).", "r²SCAN single point, 3 runs (16 atoms): from 12 s (243 k-points, spin-polarised, light settings) to 19 s (864 k-points) on 16 vCPUs (Intel Xeon), summing to 44 s.", "r²SCAN relaxation (16 atoms, 196 k-points, 5 steps): 16 s on 16 vCPUs (Intel Xeon).", "r²SCAN single point with band energies (16 atoms, 196 k-points, bands at 111 k-points): 9 s on 16 vCPUs (Intel Xeon).", "Together these used 23 vCPU-minutes."]}}